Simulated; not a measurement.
{"formula": "LaMgAgGe2", "space_group": "I-4m2", "property": "orbital make-up of the electronic states", "method": {"name": "r²SCAN, with Löwdin's projections of the states", "program": "our DFT code", "known_error": "In our tests on 61 crystals, our DFT code and VASP agreed within 0.05 eV on a centre and 1 point on a share nine times in ten, but another choice of orbitals often changes a share by 10 to 60% of itself, and typically moves a centre by 0.1 eV, or by 0.3 for an early metal's d and 0.7 for a metal's p."}, "notes": ["Our DFT code projects the states on free atoms' orbitals, made orthogonal by Löwdin's method, and our own script averages over energy, so counts and shares are approximate.", "A shell's centre is the mean energy of the middle 80% of its filled states, over all its element's atoms, and its marks are the means around their 10% and 90% points. Its count includes its share of the bonds, so a formally empty shell has one too.", "Energies are from the Fermi level, and states are counted down to −12 eV, or −17 for La 5d, Ge 4s and Ge 4p. A shell may have gaps between its marks, so its centre is a mean and needn't be a level. Weight in a distant band can pull a mark far out, and the centre too.", "Densities of states are of both spins, and are converged to about 5%, except beside narrow peaks and in dips. Those at the Fermi level are averaged over about 0.1 eV, so beside a steep edge they take in its tail.", "The rest of the states lies in shells that aren't named, such as most elements' outer s, or in no orbital, as between the atoms. Most metals' empty p shells aren't projected on, so their neighbours' counts and shares take in part of that weight.", "The d shell of La is wide enough to take in part of the neighbours' states, so its weight in the filled states and at the Fermi level can be too high.", "The f shell of La is empty in the free atom, so its count is mixed in from other states, and its weight in the filled states and at the Fermi level depends much on the projection."], "structure": {"cell": {"a": 4.342, "c": 11.403}, "sites": [["La", "2a", 0, 0, 0], ["Mg", "2c", 0, 0.5, 0.25], ["Ag", "2d", 0, 0.5, 0.75], ["Ge", "4e", 0, 0, 0.3906]], "relaxed_in": "r²SCAN", "starting_structure": "a calculated one from the Alexandria database"}, "values": {"filled_shells": {"La 5d": {"electrons_per_atom": 2.2, "centre_eV": -2.65, "lower_mark_eV": -8.0, "upper_mark_eV": -0.4}, "La 4f": {"electrons_per_atom": 0.2, "centre_eV": -1.66, "lower_mark_eV": -5.3, "upper_mark_eV": -0.1}, "Ag 4d": {"electrons_per_atom": 9.8, "centre_eV": -5.57, "lower_mark_eV": -6.0, "upper_mark_eV": -4.4}, "Ge 4s": {"electrons_per_atom": 1.5, "centre_eV": -9.03, "lower_mark_eV": -10.5, "upper_mark_eV": -3.9}, "Ge 4p": {"electrons_per_atom": 3.3, "centre_eV": -3.03, "lower_mark_eV": -6.3, "upper_mark_eV": -1.1}}, "states_at_the_fermi_level_per_eV_per_atom": 0.57, "mean_states_per_eV_per_atom_in_ranges_from_the_fermi_level": {"−1.5 to 0 eV": 0.28, "−0.3 to 0 eV": 0.33, "0 to 0.3 eV": 0.57, "0 to 1.5 eV": 0.45}, "shares_at_the_fermi_level_percent": {"La 5d": 41, "Ge 4p": 27, "Ge 4s": 8, "La 4f": 6, "Ag 4d": 4, "the rest": 14}, "states_at_the_fermi_level_per_eV_per_atom_of_its_element": {"La 5d": 1.19, "La 4f": 0.17, "Ag 4d": 0.11, "Ge 4s": 0.11, "Ge 4p": 0.39}}, "ground_state": {"method": "r²SCAN", "program": "our DFT code", "energy_above_hull_meV_per_atom": 4, "magnetic_order": "none"}, "notes_on_the_results": {"notes": ["Within 1.5 eV of the Fermi level the density of states, per eV and atom and averaged over about 0.1 eV, is highest (1.18) at the upper end of that range. Within 1.5 eV of the Fermi level it is lowest (0.19) at −0.35 eV."]}, "run_times": {"this_property": ["Our DFT code, r²SCAN single point with density of states (5 atoms, 9×9×9 k-mesh, 16×16×16 k-mesh for the density of states): 63 s on 4 vCPUs (AMD EPYC)."]}}